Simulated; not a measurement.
{"formula": "Y5ZnSi2", "space_group": "I4/mcm", "property": "optical response and colour of a metal", "method": {"name": "r²SCAN", "program": "dft", "known_error": "In our tests on 21 metals, its reflectance near 633 nm missed the measured one by 4 percentage points in the median, but by 19 to 28 in copper, TiN and AuAl₂, and in an earlier test by 38 in VN."}, "notes": ["The spectrum is that of independent particles, without local fields or spin–orbit coupling. The free electrons' damping isn't calculated, but taken as 0.1 eV. The transitions between bands are smeared by 0.1 eV, and their lifetimes, which would smooth peaks and dips, are left out.", "A reflectance is a flat surface's at normal incidence, and the colour is that of its mirror reflection in daylight. They and ε are means over polarisations. The film is free-standing and has that mean ε, and the sunlight is AM1.5G. The sphere is far smaller than the wavelength, and a value for a range is a mean over photon energy.", "The lowest plasmon is taken as the first energy at which ε₁ rises through zero with an ε₂ under 2, or under 5 if that zero is sharp. The strongest peak of energy loss can lie far higher. Over 8 eV ε₁ often grazes zero, so the plasmon can be many eV wide, and another zero could have counted. Its energy hasn't been tested against measurement."], "structure": {"cell": {"a": 7.519, "c": 14.173}, "sites": [["Y", "4c", 0, 0, 0], ["Y", "16l", 0.1731, 0.6731, 0.1422], ["Zn", "4a", 0, 0, 0.25], ["Si", "8h", 0.3782, 0.8782, 0]], "relaxed_in": "r²SCAN", "starting_structure": "a guess, made by putting other elements into a known structure and scaling its cell"}, "values": {"unscreened_plasma_energy_of_free_electrons_eV": 1.86, "least_unscreened_plasma_energy_over_polarisations_eV": 1.43, "polarisation_of_plasmon_and_onset": "across c", "lowest_plasmon_eV": 13.79, "interband_onset_eV": null, "reflectance_percent": {"450 nm": 38, "550 nm": 43, "633 nm": 46, "650 nm": 48}, "permittivity_at_633_nm": {"ε1": -1.8, "ε2": 11}, "interband_ε2": {"0.5 eV": 78, "0.75 eV": 50, "1 eV": 29, "1.25 eV": 20, "1.5 eV": 19, "2 eV": 11, "3 eV": 8.3, "5 eV": 7.9}, "plasmonic_quality_−ε1/ε2_at_633_nm": 0.16, "colour_CIELAB": {"L*": 72, "a*": -1, "b*": 6, "C*": 6}, "sunlight_absorbed_by_an_opaque_piece_percent": 46, "daylight_through_a_10_nm_film_percent": 39, "width_of_hyperbolic_range_eV": 0.0, "absorption_of_a_small_sphere_in_water_um2_per_um3": {"400 to 700 nm": 24, "700 to 1350 nm": 7.5}, "mean_interband_ε2_from_800_to_2500_nm": 37}, "ground_state": {"method": "r²SCAN", "program": "dft", "energy_above_hull_meV_per_atom": 44, "magnetic_order": "none"}, "notes_on_the_results": {"notes": ["The free electrons' plasma energy is 1.86 eV (2.0 across c and 1.4 along c). The plasmon is given for light polarised across c, where the crystal conducts best. That polarisation's ε₁ first rises through zero at 2.00 eV, but with an ε₂ of 9.1 that is too damped to count as a plasmon. The lowest zero that is sharp, or has little loss, is the plasmon at 13.79 eV.", "For light polarised across c, the ε₂ of the transitions between bands is already over 1 at 0.3 eV, the lowest energy that is looked at, so no onset is given. A clear window, in which it stays under 1 just above the plasmon, is looked for only where the plasmon lies under 5 eV.", "At 633 nm, by axis, ε is −0.76 + 8.8i across c and −3.9 + 15i along c. Depending on the polarisation, it reflects 42% across c and 55% along c, a contrast of 13 points.", "The absorption of a small sphere of it in water has no strong, clear peak between 0.5 and 5 eV, but rises to 54 μm² per μm³ by 5 eV. The sphere's plasmon needs ε₁ near −3.5 and a small ε₂.", "From 0.33 eV to 0.94 eV, ε₁ is negative for one polarisation and positive for another, and that is the widest of several such stretches. But to count as hyperbolic it has to be larger in size than ε₂ in both, and no such range is 0.05 eV wide. Within that stretch it comes nearest at 0.72 eV, where ε is −29 + 61i across c and 13 + 44i along c."]}, "run_times": {"this_property": ["r²SCAN single point with independent-particle optics (16 atoms, 147 k-points, 237 bands, k·p interpolation between the k-points): 2.3 min on 4 vCPUs (AMD EPYC)."]}}